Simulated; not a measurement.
{"formula": "Rb4Pm3HoS8", "space_group": "R-3m", "property": "refractive index and optical absorption", "method": {"name": "r²SCAN+rVV10 by independent particles, moved to HSE06's gap, without excitons, local fields, phonons or spin–orbit coupling", "program": "our DFT code", "known_error": "We have no test with 4f electrons held in the core, and in our tests on 54 other crystals with direct gaps over 1.2 eV, it missed the refractive index measured below the gap by 3% on average."}, "notes": ["The 4f electrons of Pm and Ho are held in the core, so every transition from or to them is missing, and the real crystal can absorb light below these onsets.", "The onsets share the error of HSE06's gap. In our tests on six semiconductors with 4f electrons in the core, HSE06's gap was narrower than the measured one, mostly an edge of absorption, by 0.35 eV on average and by up to 0.6.", "The remaining notes are on the crystal's structure and ground state.", "Pm and Ho are calculated as trivalent, with their 4f electrons held in the core, so those moments and levels are left out. Their PAW files are pslibrary's, regenerated with an added f projector that was set by agreement with VASP.", "The gap in r²SCAN+rVV10 is usually too narrow, but the 4f levels that are left out, above all Pr's and Tb's, can really lie inside a wide gap, and make the real one narrower still."], "values": {"refractive_index_at_long_wavelengths": 2.16, "electronic_permittivity": 4.67, "refractive_index_at_589_nm": 2.27, "refractive_index_at_589_nm_by_polarisation": {"across c": 2.31, "along c": 2.18}, "birefringence_at_long_wavelengths": 0.1, "birefringence_at_589_nm": 0.127, "abbe_number": 14, "onset_of_direct_absorption_at_1_per_μm_eV": 3.6, "onset_above_band_gap_eV": 0.49, "onset_of_direct_absorption_at_10_per_μm_eV": 3.75, "direct_absorption_at_589_nm_per_μm": 0, "efficiency_of_an_ideal_solar_cell_0.5_μm_thick_by_direct_absorption_percent": 0.9}, "structure": {"cell": {"a": 8.251, "c": 22.865}, "sites": [["Rb", "3a", 0, 0, 0], ["Rb", "9e", 0.5, 0, 0], ["Pm", "9d", 0.5, 0, 0.5], ["Ho", "3b", 0, 0, 0.5], ["S", "6c", 0, 0, 0.2333], ["S", "18h", 0.1629, 0.8371, 0.5655]], "relaxed_in": "r²SCAN+rVV10", "starting_structure": "a calculated one from the Alexandria database"}, "ground_state": {"method": "r²SCAN+rVV10", "program": "our DFT code", "energy_above_hull_meV_per_atom": 4, "magnetic_order_without_4f_moments": "none"}, "notes_on_the_results": {"notes": ["Every transition is moved up by 0.59 eV, which makes the least direct gap 3.11 eV, as in HSE06. That is also its band gap. The calculated cell is nearly 4 copies of a smaller one, whose bands it folds together, so the least direct gap here may be an indirect gap of that smaller cell.", "The transition across r²SCAN+rVV10's least direct gap, at Γ in this cell's folded zone, is forbidden or nearly so: its Kane energy 2|p|²/m is under 0.01 eV. The first transition at that point whose mean Kane energy is 1 eV or more lies 0.50 eV higher.", "Direct absorption that is under 1 per μm, but can still matter in a thick piece, begins at the least direct gap of 3.11 eV.", "The polarisations' onsets lie close together: their spread, from where one reaches 1 per μm to where all do, is 0.03 eV.", "Up to 10 eV, the mean ε₂, smoothed by 0.1 eV, has peaks of 6.1 at 4.5 eV and 7.7 at 7.1 eV.", "Sunlight (AM1.5G) offers 1.3 mA/cm² above the band gap of 3.11 eV, of which a film 500 nm thick on a mirror, with no reflection at its front, absorbs 0.3. With only the radiative loss of a perfect absorber with that gap, a film's efficiency would be 0.9%."]}, "run_times": {"this_property": ["Our DFT code, HSE06 single point with band energies (16 atoms, 25 k-points, bands at 3 k-points): 75 s on 16 vCPUs (AMD EPYC).", "Our DFT code, r²SCAN+rVV10 single point with independent-particle optics (16 atoms, 50 k-points, 164 bands, k·p interpolation between the k-points): 2.2 min on 4 vCPUs (Intel Xeon).", "Our DFT code, r²SCAN+rVV10 single point with independent-particle optics (16 atoms, 50 k-points, 1 k-point for the optics, 55 empty bands): 68 s on 4 vCPUs (Intel Xeon).", "Together these used 33 vCPU-minutes."]}}